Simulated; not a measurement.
{"formula": "Li2Ag2ZnF6", "space_group": "C2/m", "property": "Bader charges", "method": {"name": "r²SCAN, with Bader's analysis of the density", "program": "our DFT code", "known_error": "In our tests on over 100 crystals, our DFT code's and VASP's mean charges of an element differed by 0.01 e in the median, and by about 0.3 e at most, in perchlorates, where our DFT code's match a calculation with all the electrons."}, "notes": ["A Bader charge is not an oxidation state: in a salt it's usually smaller, and in an alloy it also counts how the atoms share the space.", "Our own script averages the atoms' charges, and gives any maximum of the density on a bond between two like atoms of a non-metal or metalloid to those atoms.", "The remaining notes are on the crystal's structure and ground state.", "r²SCAN puts Cu's and Ag's filled d levels too high, so such a compound's gap is typically 1 to 2 eV too narrow, and can close."], "structure": {"cell": {"a": 5.154, "b": 8.856, "c": 6.063, "beta": 107.94}, "sites": [["Li", "4g", 0, 0.3354, 0], ["Ag", "4h", 0, 0.1709, 0.5], ["Zn", "2a", 0, 0, 0], ["F", "4i", 0.2624, 0, 0.8131], ["F", "8j", 0.2285, 0.1698, 0.1877]], "relaxed_in": "r²SCAN", "starting_structure": "a calculated one from the Alexandria database"}, "values": {"mean_charges_e": {"Li": 0.92, "Ag": 0.75, "Zn": 1.49, "F": -0.81}, "mean_basin_volumes_Å3": {"Li": 2.9, "Ag": 18.4, "Zn": 8.3, "F": 13.2}}, "ground_state": {"method": "r²SCAN", "program": "our DFT code", "energy_above_hull_meV_per_atom": 30, "magnetic_order": "none"}, "run_times": {"this_property": ["Our DFT code, r²SCAN single point with Bader charges (11 atoms, 294 k-points): 31 s on 4 vCPUs (Intel Xeon)."]}}